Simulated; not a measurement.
{"material": "β-Ga₂O₃/β-Al₀.₂₅In₀.₂₅Ga₁.₅O₃ on β-Al₀.₅Ga₁.₅O₃(−201)", "family": "junctions of β-Ga₂O₃'s alloys", "design": {"substrate": "beta-Al0.5Ga1.5O3", "face": "-201", "first": "beta-Ga2O3", "second": "beta-Al0.25In0.25Ga1.5O3"}, "junction": "β-Ga₂O₃/β-Al₀.₂₅In₀.₂₅Ga₁.₅O₃ on β-Al₀.₅Ga₁.₅O₃(−201)", "structure": "β-gallia", "substrate": "β-Al₀.₅Ga₁.₅O₃", "face": "(−201)", "method": {"program": "dft", "version": "0.2.0 for most permittivities and relaxations of superlattices", "settings": "PAW at 520 eV. Each layer is relaxed in r²SCAN as a strained bulk crystal. Its band edges are those of a dielectric-dependent hybrid, which is PBE0 with its share of exact exchange set once to the inverse of the layer's electronic permittivity in r²SCAN. r²SCAN adds the shifts from a finer k-mesh and from spin–orbit coupling. The potentials at the atoms of an r²SCAN superlattice line up the two layers, whose middles are held while the interfaces relax, and the barriers are the mean of its two interfaces'."}, "check_against_measurements": {"summary": "The barrier for electrons was compared with 10 measured junctions of β-(Al,Ga)₂O₃ on β-Ga₂O₃ (Bhuiyan et al., 2020, 2021 and 2023; Wakabayashi et al., 2018), each a valence offset from photoemission plus measured gaps, with up to 52% Al, which was rounded to eighths. Its mean error was 0.07 eV in a value and 0.12 eV in a change between two junctions, but nine of the ten come from one laboratory and are uncertain by 0.15 to 0.2 eV, and four are on (100), which isn't offered here since its calculated value depends by up to 0.2 eV on where the alloy's cell is cut. The barrier for holes, on which the type of alignment rests, failed its check, and the face's effect, alloys with In or more Al, other substrates and the gaps are unchecked.", "properties": {"barrier for electrons": {"bar": "met", "least_change_taken_as_resolved": "0.2 eV"}}, "failed": {"barrier for holes": "an error in a change of 0.133 eV, against a bar of 0.06 and 0.125 for predicting no change"}}, "warnings": "An alloy is one small ordered cell, the interfaces are undoped, and the atoms don't vibrate. Whether a layer could be grown, or would relax its strain, separate or take another structure, is untested.", "definitions": "The barrier for electrons is the second layer's conduction edge less the first's, and that for holes is the first's valence edge less the second's. Of the four methods, the last is the result, and the only one that the check against measurements speaks of. The substrate only sets the lattice in the plane. Strain is positive under tension, against a lattice that in an alloy is interpolated linearly between calculated ones.", "barriers_from_the_first_layer_into_the_second_eV": {"r²SCAN": {"electrons": 0.081, "holes": -0.15}, "HSE06": {"electrons": 0.052, "holes": -0.151}, "dielectric-dependent hybrid": {"electrons": 0.07, "holes": -0.118}, "that hybrid with spin–orbit coupling": {"electrons": 0.07, "holes": -0.118}}, "calculated_alignment": "between straddling and staggered, as one barrier is under 0.1 eV", "layers": [{"material": "β-Ga₂O₃", "is_an_ordered_model_of_an_alloy": false, "strains_along_the_cell_vectors_in_the_plane_percent": [-0.94, -1.05], "principal_strains_in_the_plane_percent": [-1.05, -0.94], "strain_along_the_growth_percent": 0.78, "mean_bonds_A": {"Ga–O": 1.989, "Ga–O in tetrahedra": 1.839}, "electronic_permittivity_r2scan": 3.75, "share_of_exact_exchange": 0.266, "orbitals_of_the_edges_r2scan": {"valence": {"O 2p": 0.987, "Ga 3d": 0.007}, "conduction": {"O 2s": 0.321, "O 2p": 0.009, "Ga 4s": 0.655, "Ga 4p": 0.015}}, "gap_eV": {"r²SCAN": 3.104, "HSE06": 4.267, "dielectric-dependent hybrid": 5.163, "that hybrid with spin–orbit coupling": 5.163}, "structure_before_relaxing_A": {"symbols": ["O", "O", "O", "O", "O", "O", "O", "O", "O", "O", "O", "O", "Ga", "Ga", "Ga", "Ga", "Ga", "Ga", "Ga", "Ga"], "cell": [[14.598322, 0.0, 0.0], [0.0, 3.007, 0.0], [3.447268, 0.0, 4.718969]], "positions": [[3.273567, 0.0, 1.024016], [10.572728, 1.5035, 1.024016], [12.947998, 0.0, 1.038173], [5.648837, 1.5035, 1.038173], [8.154294, 0.0, 1.250527], [15.453455, 1.5035, 1.250527], [9.891296, 0.0, 3.468442], [2.592135, 1.5035, 3.468442], [5.097592, 0.0, 3.680796], [12.396753, 1.5035, 3.680796], [14.772023, 0.0, 3.694953], [7.472862, 1.5035, 3.694953], [4.984113, 0.0, 0.028314], [12.283274, 1.5035, 0.028314], [13.061476, 0.0, 4.690655], [5.762315, 1.5035, 4.690655], [14.611671, 0.0, 1.816803], [7.31251, 1.5035, 1.816803], [3.433919, 0.0, 2.902166], [10.73308, 1.5035, 2.902166]]}, "structure_after_relaxing_A": {"symbols": ["O", "O", "O", "O", "O", "O", "O", "O", "O", "O", "O", "O", "Ga", "Ga", "Ga", "Ga", "Ga", "Ga", "Ga", "Ga"], "cell": [[14.598322, 0.0, 0.0], [0.0, 3.007, 0.0], [3.398147, 0.0, 4.727238]], "positions": [[3.260179, 0.0, 1.021296], [10.55934, 1.5035, 1.021296], [12.935562, -0.0, 1.048458], [5.636401, 1.5035, 1.048458], [8.139055, -0.0, 1.249343], [15.438216, 1.5035, 1.249343], [9.857414, 0.0, 3.477895], [2.558253, 1.5035, 3.477895], [5.060907, 0.0, 3.67878], [12.360068, 1.5035, 3.67878], [14.73629, 0.0, 3.705942], [7.437129, 1.5035, 3.705942], [4.998189, 0.0, 0.011187], [12.29735, 1.5035, 0.011187], [12.99828, 0.0, 4.716051], [5.699119, 1.5035, 4.716051], [14.580977, 0.0, 1.84871], [7.281816, 1.5035, 1.84871], [3.415491, -0.0, 2.878528], [10.714652, 1.5035, 2.878528]]}}, {"material": "β-Al₀.₂₅In₀.₂₅Ga₁.₅O₃", "is_an_ordered_model_of_an_alloy": true, "strains_along_the_cell_vectors_in_the_plane_percent": [-2.2, -2.05], "principal_strains_in_the_plane_percent": [-2.2, -2.05], "strain_along_the_growth_percent": 1.85, "mean_bonds_A": {"In–O": 2.125, "Al–O": 1.936, "Ga–O": 1.992, "Ga–O in tetrahedra": 1.838}, "electronic_permittivity_r2scan": 3.69, "share_of_exact_exchange": 0.271, "orbitals_of_the_edges_r2scan": {"valence": {"O 2p": 0.981, "Ga 4p": 0.006, "Ga 3d": 0.006}, "conduction": {"O 2s": 0.306, "O 2p": 0.039, "In 5s": 0.121, "Al 3s": 0.036, "Ga 4s": 0.477, "Ga 4p": 0.018}}, "gap_eV": {"r²SCAN": 3.034, "HSE06": 4.168, "dielectric-dependent hybrid": 5.115, "that hybrid with spin–orbit coupling": 5.115}, "structure_before_relaxing_A": {"symbols": ["O", "O", "O", "O", "O", "O", "O", "O", "O", "O", "O", "O", "In", "Al", "Ga", "Ga", "Ga", "Ga", "Ga", "Ga"], "cell": [[14.598322, 0.0, 0.0], [0.0, 3.007, 0.0], [3.492951, 0.0, 4.772063]], "positions": [[3.28348, 0.0, 1.035538], [10.582641, 1.5035, 1.035538], [12.958048, 0.0, 1.049854], [5.658887, 1.5035, 1.049854], [8.1664, 0.0, 1.264597], [15.465561, 1.5035, 1.264597], [9.924873, 0.0, 3.507466], [2.625712, 1.5035, 3.507466], [5.133225, 0.0, 3.722209], [12.432386, 1.5035, 3.722209], [14.807793, 0.0, 3.736525], [7.508632, 1.5035, 3.736525], [4.984387, 0.0, 0.028632], [12.283548, 1.5035, 0.028632], [13.106885, 0.0, 4.74343], [5.807724, 1.5035, 4.74343], [14.629259, 0.0, 1.837244], [7.330098, 1.5035, 1.837244], [3.462014, 0.0, 2.934819], [10.761175, 1.5035, 2.934819]]}, "structure_after_relaxing_A": {"symbols": ["O", "O", "O", "O", "O", "O", "O", "O", "O", "O", "O", "O", "In", "Al", "Ga", "Ga", "Ga", "Ga", "Ga", "Ga"], "cell": [[14.598322, 0.0, 0.0], [0.0, 3.007, 0.0], [3.412162, 0.0, 4.797897]], "positions": [[3.120455, 0.0, 1.09496], [10.644973, 1.5035, 0.961153], [12.889489, 0.0, 0.997253], [5.69747, 1.5035, 1.265976], [8.224488, 0.0, 1.238975], [15.34532, 1.5035, 1.316221], [10.029636, 0.0, 3.408619], [2.49129, 1.5035, 3.581324], [4.94873, 0.0, 3.808503], [12.480116, 1.5035, 3.688188], [14.803382, 0.0, 3.767895], [7.35272, 1.5035, 3.725737], [5.029129, 0.0, 0.015992], [12.29126, 1.5035, -0.020525], [13.084424, 0.0, 4.758728], [5.582962, 1.5035, 4.822995], [14.493935, 0.0, 1.908306], [7.388786, 1.5035, 1.883605], [3.324679, 0.0, 2.951821], [10.881594, 1.5035, 2.803248]]}}], "superlattice": {"thicknesses_A": {"β-Al₀.₂₅In₀.₂₅Ga₁.₅O₃": 14.4, "β-Ga₂O₃": 14.2}, "atoms_held": [1, 4, 7, 10, 13, 16, 19, 22, 25, 28, 31, 34, 37, 40, 43, 46, 49, 52, 55, 58, 61, 64, 67, 70, 73, 76, 79, 82, 85, 88, 91, 94, 97, 100, 103, 106, 109, 112, 115, 118], "structure_before_relaxing_A": {"symbols": ["O", "O", "O", "O", "O", "O", "O", "O", "O", "O", "O", "O", "O", "O", "O", "O", "O", "O", "O", "O", "O", "O", "O", "O", "O", "O", "O", "O", "O", "O", "O", "O", "O", "O", "O", "O", "In", "In", "In", "Al", "Al", "Al", "Ga", "Ga", "Ga", "Ga", "Ga", "Ga", "Ga", "Ga", "Ga", "Ga", "Ga", "Ga", "Ga", "Ga", "Ga", "Ga", "Ga", "Ga", "O", "O", "O", "O", "O", "O", "O", "O", "O", "O", "O", "O", "O", "O", "O", "O", "O", "O", "O", "O", "O", "O", "O", "O", "O", "O", "O", "O", "O", "O", "O", "O", "O", "O", "O", "O", "Ga", "Ga", "Ga", "Ga", "Ga", "Ga", "Ga", "Ga", "Ga", "Ga", "Ga", "Ga", "Ga", "Ga", "Ga", "Ga", "Ga", "Ga", "Ga", "Ga", "Ga", "Ga", "Ga", "Ga"], "cell": [[14.598322, 0.0, 0.0], [0.0, 3.007, 0.0], [5.832605, 0.0, 28.575405]], "positions": [[3.120455, 0.0, 1.09496], [6.532617, 0.0, 5.892857], [9.944779, 0.0, 10.690754], [10.644973, 1.5035, 0.961153], [14.057135, 1.5035, 5.75905], [2.870975, 1.5035, 10.556947], [12.889489, 0.0, 0.997253], [1.703329, 0.0, 5.79515], [5.115491, 0.0, 10.593047], [5.69747, 1.5035, 1.265976], [9.109632, 1.5035, 6.063873], [12.521794, 1.5035, 10.86177], [8.224488, 0.0, 1.238975], [11.63665, 0.0, 6.036872], [15.048812, 0.0, 10.834769], [0.746998, 1.5035, 1.316221], [4.15916, 1.5035, 6.114118], [7.571322, 1.5035, 10.912015], [10.029636, 0.0, 3.408619], [13.441798, 0.0, 8.206516], [16.85396, 0.0, 13.004413], [2.49129, 1.5035, 3.581324], [5.903452, 1.5035, 8.379221], [9.315614, 1.5035, 13.177118], [4.94873, 0.0, 3.808503], [8.360892, 0.0, 8.6064], [11.773054, 0.0, 13.404297], [12.480116, 1.5035, 3.688188], [15.892278, 1.5035, 8.486085], [4.706118, 1.5035, 13.283982], [14.803382, 0.0, 3.767895], [3.617222, 0.0, 8.565792], [7.029384, 0.0, 13.363689], [7.35272, 1.5035, 3.725737], [10.764882, 1.5035, 8.523634], [14.177044, 1.5035, 13.321531], [5.029129, 0.0, 0.015992], [8.441291, 0.0, 4.813889], [11.853453, 0.0, 9.611786], [18.123865, 1.5035, 28.55488], [1.1051, 1.5035, 4.777372], [4.517262, 1.5035, 9.575269], [13.084424, 0.0, 4.758728], [16.496586, 0.0, 9.556625], [5.310426, 0.0, 14.354522], [5.582962, 1.5035, 4.822995], [8.995124, 1.5035, 9.620892], [12.407286, 1.5035, 14.418789], [14.493935, 0.0, 1.908306], [3.307775, 0.0, 6.706203], [6.719937, 0.0, 11.5041], [7.388786, 1.5035, 1.883605], [10.800948, 1.5035, 6.681502], [14.21311, 1.5035, 11.479399], [3.324679, 0.0, 2.951821], [6.736841, 0.0, 7.749718], [10.149003, 0.0, 12.547615], [10.881594, 1.5035, 2.803248], [14.293756, 1.5035, 7.601145], [3.107596, 1.5035, 12.399042], [13.496665, 0.0, 15.414987], [16.894812, 0.0, 20.142225], [5.694637, 0.0, 24.869463], [6.197504, 1.5035, 15.414987], [9.595651, 1.5035, 20.142225], [12.993798, 1.5035, 24.869463], [8.573726, 0.0, 15.442149], [11.971873, 0.0, 20.169387], [15.37002, 0.0, 24.896625], [15.872887, 1.5035, 15.442149], [4.672712, 1.5035, 20.169387], [8.070859, 1.5035, 24.896625], [3.777219, 0.0, 15.643034], [7.175366, 0.0, 20.370272], [10.573513, 0.0, 25.09751], [11.07638, 1.5035, 15.643034], [14.474527, 1.5035, 20.370272], [17.872674, 1.5035, 25.09751], [5.495578, 0.0, 17.871586], [8.893725, 0.0, 22.598824], [12.291872, 0.0, 27.326062], [12.794739, 1.5035, 17.871586], [16.192886, 1.5035, 22.598824], [19.591033, 1.5035, 27.326062], [15.297393, 0.0, 18.072471], [18.69554, 0.0, 22.799709], [7.495365, 0.0, 27.526947], [7.998232, 1.5035, 18.072471], [11.396379, 1.5035, 22.799709], [14.794526, 1.5035, 27.526947], [10.374454, 0.0, 18.099633], [13.772601, 0.0, 22.826871], [17.170748, 0.0, 27.554109], [17.673615, 1.5035, 18.099633], [6.47344, 1.5035, 22.826871], [9.871587, 1.5035, 27.554109], [15.234675, 0.0, 14.404878], [4.0345, 0.0, 19.132116], [7.432647, 0.0, 23.859354], [7.935514, 1.5035, 14.404878], [11.333661, 1.5035, 19.132116], [14.731808, 1.5035, 23.859354], [8.636444, 0.0, 19.109742], [12.034591, 0.0, 23.83698], [15.432738, 0.0, 28.564218], [15.935605, 1.5035, 19.109742], [19.333752, 1.5035, 23.83698], [8.133577, 1.5035, 28.564218], [10.219141, 0.0, 16.242401], [13.617288, 0.0, 20.969639], [17.015435, 0.0, 25.696877], [17.518302, 1.5035, 16.242401], [6.318127, 1.5035, 20.969639], [9.716274, 1.5035, 25.696877], [13.651977, 0.0, 17.272219], [17.050124, 0.0, 21.999457], [5.849949, 0.0, 26.726695], [6.352816, 1.5035, 17.272219], [9.750963, 1.5035, 21.999457], [13.14911, 1.5035, 26.726695]]}, "structure_after_relaxing_A": {"symbols": ["O", "O", "O", "O", "O", "O", "O", "O", "O", "O", "O", "O", "O", "O", "O", "O", "O", "O", "O", "O", "O", "O", "O", "O", "O", "O", "O", "O", "O", "O", "O", "O", "O", "O", "O", "O", "In", "In", "In", "Al", "Al", "Al", "Ga", "Ga", "Ga", "Ga", "Ga", "Ga", "Ga", "Ga", "Ga", "Ga", "Ga", "Ga", "Ga", "Ga", "Ga", "Ga", "Ga", "Ga", "O", "O", "O", "O", "O", "O", "O", "O", "O", "O", "O", "O", "O", "O", "O", "O", "O", "O", "O", "O", "O", "O", "O", "O", "O", "O", "O", "O", "O", "O", "O", "O", "O", "O", "O", "O", "Ga", "Ga", "Ga", "Ga", "Ga", "Ga", "Ga", "Ga", "Ga", "Ga", "Ga", "Ga", "Ga", "Ga", "Ga", "Ga", "Ga", "Ga", "Ga", "Ga", "Ga", "Ga", "Ga", "Ga"], "cell": [[14.598322, 0.0, 0.0], [0.0, 3.007, 0.0], [5.832605, 0.0, 28.575405]], "positions": [[3.115957, -0.0, 1.115895], [6.532617, 0.0, 5.892857], [9.956847, 0.0, 10.678127], [10.672905, 1.5035, 0.977607], [14.057135, 1.5035, 5.75905], [2.85794, 1.5035, 10.593051], [12.917395, 0.0, 1.002043], [1.703329, 0.0, 5.79515], [5.121459, 0.0, 10.574649], [5.686765, 1.5035, 1.272093], [9.109632, 1.5035, 6.063873], [12.541017, 1.5035, 10.87517], [8.237879, -0.0, 1.269823], [11.63665, 0.0, 6.036872], [15.041671, 0.0, 10.82173], [0.752184, 1.5035, 1.31615], [4.15916, 1.5035, 6.114118], [7.580236, 1.5035, 10.920099], [10.041009, -0.0, 3.423567], [13.441798, 0.0, 8.206516], [16.695512, -0.0, 13.06992], [2.490371, 1.5035, 3.585456], [5.903452, 1.5035, 8.379221], [9.370799, 1.5035, 13.14559], [4.955204, 0.0, 3.81441], [8.360892, 0.0, 8.6064], [11.855581, 0.0, 13.35569], [12.493773, 1.5035, 3.689094], [15.892278, 1.5035, 8.486085], [4.593087, 1.5035, 13.301419], [14.809235, 0.0, 3.773334], [3.617222, 0.0, 8.565792], [6.939893, -0.0, 13.352022], [7.351187, 1.5035, 3.729995], [10.764882, 1.5035, 8.523634], [14.301792, 1.5035, 13.358946], [5.007142, -0.0, 0.022618], [8.441291, 0.0, 4.813889], [11.866105, 0.0, 9.618046], [18.153283, 1.5035, 28.573214], [1.1051, 1.5035, 4.777372], [4.515693, 1.5035, 9.589538], [13.086062, -0.0, 4.767765], [16.496586, 0.0, 9.556625], [5.225147, -0.0, 14.359174], [5.589151, 1.5035, 4.831513], [8.995124, 1.5035, 9.620892], [12.520331, 1.5035, 14.355603], [14.509247, 0.0, 1.923705], [3.307775, 0.0, 6.706203], [6.71366, 0.0, 11.486906], [7.380526, 1.5035, 1.886913], [10.800948, 1.5035, 6.681502], [14.23654, 1.5035, 11.506961], [3.332391, -0.0, 2.97048], [6.736841, 0.0, 7.749718], [10.209227, 0.0, 12.527581], [10.888322, 1.5035, 2.821313], [14.293756, 1.5035, 7.601145], [2.966386, 1.5035, 12.463325], [13.502871, 0.0, 15.391547], [16.894812, 0.0, 20.142225], [5.680887, -0.0, 24.881202], [6.174892, 1.5035, 15.402349], [9.595651, 1.5035, 20.142225], [13.007695, 1.5035, 24.835118], [8.549858, -0.0, 15.433741], [11.971873, 0.0, 20.169387], [15.36197, -0.0, 24.914761], [15.89177, 1.5035, 15.416704], [4.672712, 1.5035, 20.169387], [8.053043, 1.5035, 24.881639], [3.772125, 0.0, 15.621417], [7.175366, 0.0, 20.370272], [10.582518, -0.0, 25.113848], [11.072094, 1.5035, 15.649858], [14.474527, 1.5035, 20.370272], [17.860879, 1.5035, 25.088618], [5.488606, -0.0, 17.86373], [8.893725, 0.0, 22.598824], [12.462615, 0.0, 27.26461], [12.797839, 1.5035, 17.868917], [16.192886, 1.5035, 22.598824], [19.532106, 1.5035, 27.35428], [15.291145, 0.0, 18.063275], [18.69554, 0.0, 22.799709], [7.402714, -0.0, 27.583871], [7.987718, 1.5035, 18.071883], [11.396379, 1.5035, 22.799709], [14.914186, 1.5035, 27.515481], [10.368973, -0.0, 18.09558], [13.772601, 0.0, 22.826871], [17.259311, 0.0, 27.565852], [17.671293, 1.5035, 18.094362], [6.47344, 1.5035, 22.826871], [9.733798, 1.5035, 27.513837], [15.252157, 0.0, 14.385232], [4.0345, 0.0, 19.132116], [7.41986, -0.0, 23.850719], [7.909364, 1.5035, 14.385656], [11.333661, 1.5035, 19.132116], [14.73666, 1.5035, 23.842516], [8.635923, 0.0, 19.101235], [12.034591, 0.0, 23.83698], [15.522394, 0.0, 28.565141], [15.928925, 1.5035, 19.098791], [19.333752, 1.5035, 23.83698], [8.017418, 1.5035, 28.625446], [10.202864, -0.0, 16.228399], [13.617288, 0.0, 20.969639], [17.018285, -0.0, 25.714334], [17.525642, 1.5035, 16.235764], [6.318127, 1.5035, 20.969639], [9.693014, 1.5035, 25.664789], [13.643523, 0.0, 17.251012], [17.050124, 0.0, 21.999457], [5.785907, -0.0, 26.745387], [6.347198, 1.5035, 17.257954], [9.750963, 1.5035, 21.999457], [13.301632, 1.5035, 26.662255]]}}, "run_times": ["r²SCAN relaxation of a strained layer in the DFT code, 2 runs (20 atoms): 33 to 78 s each on 16 vCPUs (AMD EPYC, Intel Xeon).", "r²SCAN bands and permittivity of a strained layer in the DFT code, 2 runs (20 atoms): 75 to 136 s each on 16 vCPUs (AMD EPYC, Intel Xeon).", "r²SCAN, HSE06, dielectric-dependent hybrid and spin–orbit levels of a strained layer in the DFT code, 2 runs (20 atoms): 53 to 82 s each on 16 vCPUs (AMD EPYC, Intel Xeon).", "r²SCAN relaxation of the superlattice (120 atoms): 124 s on 16 vCPUs (AMD EPYC)."]}